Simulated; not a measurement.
{"formula": "Mn3(P2O7)2", "space_group": "P-1", "property": "magnetic ground state among collinear orders", "method": {"name": "r²SCAN+U (U = 1.7 eV on Mn)", "program": "dft", "known_error": "On oxides and halides with a U in our tests, it told rightly whether a magnet has a net moment or is an antiferromagnet in 158 of 184, missed measured ordered moments by 0.3 μB on average, and gave an order to 10 of 11 that really have none. Its competing phases and elements may have used any of our builds. Put on one zero, their energies agreed within 0.13 meV per atom in nine of ten, but about one magnetic run in fifty ended in another state."}, "notes": ["The moments are spins alone, and a site's is that within a sphere whose radius is about 0.4 of its atom's shortest bond.", "A label such as Mn1 counts that element's sites, in the structure's order.", "In our tests on oxides, the gap in r²SCAN with a U missed measured ones by 0.5 eV on average, and was about as often too wide as too narrow."], "caution": "Some of these results are doubtful; see the notes after them.", "values": {"magnetic_order": "antiferromagnetic", "kind_of_order_is_decided_in_this_method": true, "net_moment_μB_per_formula_unit": 0.0, "site_moments_μB": {"Mn1": [4.09, -4.09], "Mn2": [3.32, -3.32], "Mn3": [3.33, -3.33], "O13": [0.05, -0.05]}, "list_of_orders": [{"order": "the ground state's order (spins opposed in none of the Mn1–Mn2 pairs at 3.26 Å, all of the Mn1–Mn3 pairs at 3.95 Å, none of the Mn2–Mn3 pairs at 4.32 Å, all of the Mn2–Mn2 pairs at 4.49 Å and none of the Mn1–Mn3 pairs at 4.81 Å)", "energy_meV_per_magnetic_atom": -2.2}, {"order": "spins opposed in none of the Mn1–Mn2 pairs at 3.26 Å, all of the Mn1–Mn3 pairs at 3.95 Å, all of the Mn2–Mn3 pairs at 4.32 Å, all of the Mn2–Mn2 pairs at 4.49 Å and all of the Mn1–Mn3 pairs at 4.81 Å", "energy_meV_per_magnetic_atom": -0.1}, {"order": "parallel spins", "energy_meV_per_magnetic_atom": 0}, {"order": "spins opposed in all of the Mn1–Mn2 pairs at 3.26 Å, all of the Mn1–Mn3 pairs at 3.95 Å, none of the Mn2–Mn3 pairs at 4.32 Å, all of the Mn2–Mn2 pairs at 4.49 Å and all of the Mn1–Mn3 pairs at 4.81 Å", "energy_meV_per_magnetic_atom": 17.8}]}, "structure": {"cell": {"a": 7.385, "b": 8.265, "c": 9.939, "alpha": 107.7, "beta": 95.75, "gamma": 107.6}, "sites": [["Mn", "2i", 0.1631, 0.1819, 0.2488], ["Mn", "2i", 0.2653, 0.8452, 0.299], ["Mn", "2i", 0.3164, 0.5406, 0.7879], ["P", "2i", 0.1692, 0.8309, 0.9743], ["P", "2i", 0.2411, 0.4435, 0.0736], ["P", "2i", 0.2631, 0.6016, 0.4831], ["P", "2i", 0.3562, 0.1967, 0.567], ["O", "2i", 0.0115, 0.3507, 0.0522], ["O", "2i", 0.1049, 0.9342, 0.8913], ["O", "2i", 0.1488, 0.4069, 0.3956], ["O", "2i", 0.1871, 0.733, 0.4361], ["O", "2i", 0.2227, 0.9373, 0.1402], ["O", "2i", 0.2378, 0.2963, 0.6507], ["O", "2i", 0.2363, 0.0733, 0.4105], ["O", "2i", 0.2847, 0.4221, 0.9249], ["O", "2i", 0.2932, 0.6469, 0.6463], ["O", "2i", 0.2775, 0.6376, 0.1636], ["O", "2i", 0.33, 0.7621, 0.9286], ["O", "2i", 0.3456, 0.353, 0.1508], ["O", "2i", 0.4417, 0.0887, 0.6324], ["O", "2i", 0.4797, 0.6403, 0.4529]], "relaxed_in": "r²SCAN+U (U = 1.7 eV on Mn)", "starting_structure": "a calculated one from the Alexandria database"}, "ground_state": {"method": "r²SCAN+U", "program": "dft", "energy_above_hull_meV_per_atom": 54}, "notes_on_the_results": {"notes": ["By their coarse meshes of k-points, the list's energies can be several meV off.", "Another structure of this formula, one from the Materials Project in space group P2_1/c, lies 30 meV per atom below the crystal.", "Spins are parallel out to 3.26 Å, and opposed in all of the Mn1–Mn3 pairs at 3.95 Å and in none of the Mn2–Mn3 pairs at 4.32 Å.", "This is the lowest state found from 44 collinear starts. The list's distances and energies, per Mn, are from rougher runs with fewer k-points, on the structure relaxed from parallel spins. With the full k-points, and relaxed only where that promised a gain, this state lies 2.2 meV per Mn below parallel spins. Relaxing this order promised next to no gain, so its structure is the one to which the parallel start relaxed. The list leaves out further states, from +1.2 up.", "The electrons with a U may settle in several states, and this is the lowest that a search found in this cell."]}}